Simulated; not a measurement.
{"formula": "Ba3CrNb2O9", "space_group": "P-3m1", "property": "magnetic ground state among collinear orders", "method": {"name": "r²SCAN+U (U = 1 eV on Cr)", "program": "dft", "known_error": "On oxides and halides with a U in our tests, it told rightly whether a magnet has a net moment or is an antiferromagnet in 158 of 184, missed measured ordered moments by 0.3 μB on average, and gave an order to 10 of 11 that really have none. Its competing phases and elements may have used any of our builds. Put on one zero, their energies agreed within 0.13 meV per atom in nine of ten, but about one magnetic run in fifty ended in another state."}, "notes": ["The moments are spins alone, and a site's is that within a sphere whose radius is about 0.4 of its atom's shortest bond."], "caution": "Some of these results are doubtful; see the notes after them.", "structure": {"cell": {"a": 5.73, "c": 7.025}, "sites": [["Ba", "1a", 0, 0, 0], ["Ba", "2d", "1/3", "2/3", 0.3371], ["Cr", "1b", 0, 0, 0.5], ["Nb", "2d", "1/3", "2/3", 0.8252], ["O", "3e", 0.5, 0, 0], ["O", "6i", 0.1666, 0.8334, 0.6669]], "relaxed_in": "r²SCAN+U (U = 1 eV on Cr)", "starting_structure": "a calculated one from the Open Quantum Materials Database"}, "values": {"magnetic_order": "ferromagnetic", "kind_of_order_is_decided_in_this_method": true, "net_moment_μB_per_formula_unit": 2.0, "magnetisation_T": 0.12, "site_moments_μB": {"Cr": 2.33, "Nb": -0.2}, "spin_polarisation_at_fermi_level_percent": -100, "whole_band_gap_of_the_insulating_spin_eV": 2.83, "list_of_orders": [{"order": "parallel spins", "energy_meV_per_magnetic_atom": 0}, {"order": "spins opposed in none of the Cr–Cr pairs at 5.73 Å and half at 7.03 Å", "energy_meV_per_magnetic_atom": 52}, {"order": "spins opposed in none of the Cr–Cr pairs at 5.73 Å and all at 7.03 Å", "energy_meV_per_magnetic_atom": 111}, {"order": "spins opposed in 2/3 of the Cr–Cr pairs at 5.73 Å and all at 7.03 Å", "energy_meV_per_magnetic_atom": 132}]}, "ground_state": {"method": "r²SCAN+U", "program": "dft", "energy_above_hull_meV_per_atom": 7}, "notes_on_the_results": {"notes": ["By their coarse meshes of k-points, the list's energies can be several meV off.", "The polarisation is averaged over about 0.1 eV, and is negative since it favours the minority spin.", "The lowest calculated mixture of competing phases rests on the fitted energy of Cr, with which that metal's compounds are usually off by 0.1 eV for each of its atoms, and seldom by over 0.3. Alloys and other metal-rich compounds of Cr are left out in r²SCAN+U, and one of them might lower the mixture.", "The pairs that O bridges at over 140° are Cr–O–Nb at 4.02 Å (179°), all opposed; and Nb–O–Nb at 4.12 Å (180°), all parallel.", "This is the lowest state found from eight collinear starts. The list's distances and energies, per Cr, are from rougher runs with fewer k-points, on the structure relaxed from parallel spins. With the two compared states relaxed and with the full k-points, the best other state of short period (spins opposed in none of the pairs at 5.73 Å and all at 7.03 Å) lies 83 meV per Cr higher. An order that turns over less often, as with two layers up and two down, or unevenly, as with one spin in four, lies closer to parallel spins, at +50 meV per Cr with the full k-points, but isn't counted as the best other state. The list leaves out further states, from +159 up.", "The Cr ions lie on a symmetry axis and, by a rough count from the net moment, may have their d level partly filled. Uniform strains that split it led to no clearly lower state, but no run started from a Jahn–Teller distortion that alternates from ion to ion. So r²SCAN+U could have missed a gap that needs such a distortion, or an order of the orbitals or charges.", "The electrons with a U may settle in several states, and this is the lowest that a search found in this cell.", "The ground state's Fermi level lies about 0.7 eV above a gap of about 1.7 eV, with 1 electron between them for every 15 atoms. It is a half-metal, with its gap in the majority spin.", "The crystal comes out as a metal with its U, which suits insulators: a U favours moments, and an order of charges or orbitals that would open a gap can be missed."]}}